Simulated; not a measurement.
{"material": "A free film of antipolar orthorhombic (Pbca) HfO2 with (010) faces, 6 layers of cations thick, at its crystal's own lattice, with 5 × (H2O taken up) on each face of the cell", "series": ["A free film of antipolar orthorhombic (Pbca) HfO2 with (010) faces, 6 layers of cations thick, at its crystal's own lattice, with both faces ended alike. What changes is the ending.", "A free film of antipolar orthorhombic (Pbca) HfO2 with (010) faces, 6 layers of cations thick, at its crystal's own lattice, with n × (H2O taken up) on each face of the cell. What changes is the number n.", "A free film of a compound in the phase antipolar orthorhombic (Pbca) with (010) faces, 6 layers of cations thick, at its crystal's own lattice, with 5 × (H2O taken up) on each face of the cell. What changes is the compound."], "method": "Plane-wave PAW DFT in VASP 6.6.1, with static nuclei and a 600 eV cutoff, on a neutral periodic film of Hf24O58H20 with 14 Å of vacuum and a dipole correction. It was cut from the crystal's r²SCAN+rVV10 structure (indexed on a cell of 9.976, 5.215 and 5.042 Å at 90.0°, 90.0° and 90.0°), with a face of 5.042 × 9.976 Å at 90.0°. Energies are on a 2×1 k-mesh that is shifted off Γ. Levels are on a 2×2 one with Γ, which can miss a band's edge, and so are HSE06's energies, as differences from r²SCAN+rVV10's. One-shot HSE06 is HSE06's energy and levels on r²SCAN+rVV10's orbitals, without self-consistency. There is no vibrational energy, substrate or electrode. The learned potential PET-MAD, with an electrostatic term of ours, relaxed 3759 arrangements of a face on 5 cuts of the crystal, with the inside held, and then 128 whole films. It also relaxed 5 starts made from the forms that like films take at another thickness or strain, in a smaller cell or in a like compound. With steps from PET-MAD, r²SCAN+rVV10 relaxed 6 structures, and this is the lowest that keeps the phase. The others ended +0.02, +0.03, +0.26, +0.28 and +0.52 eV from it. No larger cell was searched, and no other phase unless this film or a like one fell into it. Every atom was free, with no symmetry. The other functionals' values are single points on that structure and on its crystal's. By our own marks, a film keeps its phase if at most a twentieth of its middle layers' bonds break, as few are new, and as vectors they lie within 0.35 Å of the crystal's on average. A bond that moves by over 1.2 Å counts as broken.", "known_errors": ["r²SCAN+rVV10's adsorption energies of water, with no vibrations, against 10 heats measured on oxides' powders: 39% off on average (our mark is 25%), and 10 are too large in size; the changes between them are 59% off (mark 50%), and 26 of 33 go the right way. This missed our marks.", "r²SCAN+rVV10's adsorption energies of water and ammonia, with no vibrations, against 6 from thermal desorption off single faces of TiO2 and MgO: 24% off on average (our mark is 25%), and 5 are too large in size; the changes between them are 40% off (mark 50%), and 6 of 6 go the right way. This met our marks.", "r²SCAN+rVV10's surface energies with water, against 7 measured on powders: 62% off on average (our mark is 25%), and 0 are too large in size; the changes between them are 92% off (mark 50%), and 13 of 17 go the right way. This missed our marks.", "The crystals' ionisation energies in HSE06, one-shot or self-consistent, against 9 from photoemission on oxides and GaN: 7% off on average (our mark is 10%), and 3 are too large in size; the changes between them are 71% off (mark 50%), and 24 of 27 go the right way. This missed our marks.", "A search with twice the effort, from another seed, found a lower form, by over 0.02 J/m², in 3 of 34 films with an ending or moved ions that keep their phase. The largest gain was 0.09 J/m², or 8% of their mean surface energy.", "The records give the forms so found, but a film with no such start may have missed as much.", "With hydrogen on the faces, the levels depend on which of several nearly tied arrangements is lowest. In 33 of our first 94 watered films with several forms, those within 0.1 eV of each other differed by over 0.5 eV in the vacuum's step, and by up to 1.9 eV, or 30% of an ionisation energy.", "In PBEsol, Quantum ESPRESSO's energies for each area differ from VASP's by 1.1% on average, in 82 of our bare films.", "On average over the 348 of our bare HfO2 films that had both, one-shot HSE06 differs from self-consistent HSE06 by 0.3% in the energy for each area, +0.05 eV (+0.6%) in the ionisation energy and +0.13 eV (+2.5%) in the gap.", "Another code, our DFT code, with its own PAW files, puts the polar, antipolar and tetragonal crystals' r²SCAN+rVV10 energies over the monoclinic's within 2.1 meV per cation of VASP's, and within 3.5%."], "doubts": ["Some of these results are doubtful; see the notes after them."], "thickness_at_the_crystal's_density_nm": 1.56, "r²SCAN+rVV10_phase": "Of the 84 bonds that its middle has as cut, it has broken 0, and it has made 0 new. As vectors they lie 0.01 Å from the crystal's. The coordination there is 6.9. So it keeps its phase.", "energies": {"about": "The film's energy over that of its crystal and the gases, for the area of its two faces, so it's their mean. The cell takes up 10 H2O, as free molecules at 0 K.", "surface_energy_J_per_m2": {"r²SCAN+rVV10": -0.284, "r²SCAN": -0.299, "PBEsol": -0.321, "LDA": -0.724, "one-shot HSE06": -0.136}, "the_compound's_usual_phase": "monoclinic (P2₁/c)", "the_film's_energy_over_that_phase's_crystal_and_the_gases_meV_per_cation": {"r²SCAN+rVV10": -50.4, "r²SCAN": -34.1, "PBEsol": -41.7, "LDA": -160.4, "one-shot HSE06": 21.3}, "its_own_crystal's_part_of_that_meV_per_cation": {"r²SCAN+rVV10": 24.0, "r²SCAN": 44.1, "PBEsol": 42.3, "LDA": 28.9, "one-shot HSE06": 56.9}, "coverage": "9.94 × (H2O taken up) per nm²", "energy_of_the_change_from_the_bare_film_eV": {"for": "each (H2O taken up)", "r²SCAN+rVV10": -1.577, "r²SCAN": -1.413, "PBEsol": -1.34, "LDA": -1.732, "one-shot HSE06": -1.191, "methods_agree_on_the_sign": "yes"}}, "r²SCAN+rVV10_stress": {"about": "The film's stress beyond its crystal's, as the mean of its two faces. It's positive where a face would shrink, and x is along the cell's first axis.", "surface_stress_N_per_m": {"xx": -2.16, "yy": -0.46, "xy": 0.0}}, "levels_eV": {"the_top's_vacuum_over_the_bottom's": {"r²SCAN+rVV10": 0.0, "r²SCAN": 0.0, "PBEsol": 0.0, "LDA": 0.0}, "about_the_edges": "Against the vacuum beside each face. The film's own edges are its last filled and first empty levels, wherever in the film they lie. The crystal's edges are those of the bulk, placed by the mean potential at the middle layers' cations, so they leave out surface states and confinement.", "the_film's_own_edges": {"r²SCAN+rVV10": {"top": {"ionisation_energy": 5.97, "electron_affinity": 1.0}, "bottom": {"ionisation_energy": 5.97, "electron_affinity": 1.0}, "gap": 4.97}, "one-shot HSE06": {"top": {"ionisation_energy": 6.74, "electron_affinity": 0.8}, "bottom": {"ionisation_energy": 6.74, "electron_affinity": 0.8}, "gap": 5.94}}, "the_crystal's_edges": {"r²SCAN+rVV10": {"top": {"ionisation_energy": 5.95, "electron_affinity": 1.02}, "bottom": {"ionisation_energy": 5.95, "electron_affinity": 1.02}, "gap": 4.92}, "one-shot HSE06": {"top": {"ionisation_energy": 6.71, "electron_affinity": 0.53}, "bottom": {"ionisation_energy": 6.7, "electron_affinity": 0.52}, "gap": 6.18}}, "change_in_the_crystal's_ionisation_energy_from_the_bare_film_as_the_faces'_mean": {"r²SCAN+rVV10": -3.34, "one-shot HSE06": -3.34, "methods_agree_on_the_sign": "yes"}}, "r²SCAN+rVV10_structure": {"about": "Coordinations are Hoppe's effective ones, with their weighted bond lengths. An anion's charge is Bader's, with its hydrogens'. A face's anions are those down to 1.2 Å under its outer layer of cations.", "space_group_within_0.05_A": "P2_1", "its_cut_leaves_two_like_faces": true, "the_crystal": {"coordination": 6.9, "bond_A": 2.132, "bader_charge_e": 2.66, "anions": ["8 O on 3 cations at 2.10 Å, -1.32 e", "8 O on 4 cations at 2.17 Å, -1.34 e"]}, "layers_of_cations_from_the_top": {"coordination": [6.9, 6.9, 6.9, 6.9, 6.9, 6.9], "bond_A": [2.129, 2.133, 2.133, 2.133, 2.133, 2.129], "bader_charge_e": [2.68, 2.66, 2.66, 2.66, 2.66, 2.68]}, "spacings_between_them_A": [2.622, 2.609, 2.609, 2.609, 2.622], "their_changes_from_the_crystal's_percent": [0.6, 0.0, 0.0, 0.0, 0.6], "each_face's_anions_and_any_foreign_ones_inside": {"top": ["2 O on 3 cations at 2.11 Å, -1.33 e", "2 OH on 1 cation at 2.09 Å, -0.69 e", "6 OH on 2 cations at 2.14 Å, -0.67 e", "1 OH2 on 0 cations, -0.02 e"], "bottom": ["2 O on 3 cations at 2.11 Å, -1.33 e", "2 OH on 1 cation at 2.09 Å, -0.69 e", "6 OH on 2 cations at 2.14 Å, -0.67 e", "1 OH2 on 0 cations, -0.02 e"]}, "cell_A": [[5.042, 0.0, 0.0], [0.0, 9.976, 0.0], [0.0, 0.0, 34.7]], "fractional_positions": {"H": "0.7833 0.3598 0.7990; 0.5743 0.2815 0.7735; 0.2245 0.8165 0.7698; 0.1552 0.2677 0.7633; 0.9110 0.0100 0.7462; 0.6006 0.4968 0.7457; 0.1167 0.6085 0.7359; 0.3808 0.1056 0.7351; 0.8305 0.2982 0.7328; 0.7072 0.8059 0.7310; 0.2920 0.3058 0.2688; 0.1685 0.7983 0.2670; 0.6182 0.6055 0.2647; 0.8825 0.1085 0.2639; 0.3987 0.9968 0.2541; 0.0887 0.5097 0.2537; 0.8436 0.7677 0.2365; 0.7751 0.3166 0.2300; 0.4245 0.7822 0.2263; 0.2151 0.8610 0.2010", "O": "0.7644 0.2815 0.7831; 0.3132 0.2849 0.7483; 0.1518 0.7855 0.7459; 0.4947 0.0328 0.7260; 0.0084 0.5348 0.7258; 0.5121 0.5179 0.7220; 0.9933 0.0266 0.7217; 0.6404 0.7914 0.7052; 0.8574 0.2930 0.7049; 0.1352 0.7111 0.6691; 0.3655 0.2109 0.6690; 0.9990 0.9756 0.6520; 0.4998 0.4757 0.6519; 0.0053 0.4735 0.6487; 0.4946 0.9740 0.6485; 0.6327 0.7086 0.6314; 0.8676 0.2089 0.6311; 0.1300 0.7901 0.5937; 0.3698 0.2899 0.5937; 0.9972 0.5230 0.5771; 0.5020 0.0229 0.5769; 0.4972 0.5233 0.5733; 0.0019 0.0232 0.5733; 0.6300 0.7905 0.5562; 0.8691 0.2907 0.5561; 0.1299 0.7089 0.5188; 0.3693 0.2090 0.5187; 0.5019 0.4764 0.5017; 0.9972 0.9764 0.5017; 0.0020 0.4764 0.4981; 0.4973 0.9764 0.4981; 0.6299 0.7090 0.4811; 0.8693 0.2089 0.4810; 0.1300 0.7907 0.4437; 0.3691 0.2905 0.4437; 0.9973 0.5232 0.4265; 0.5020 0.0233 0.4265; 0.4971 0.5229 0.4229; 0.0019 0.0231 0.4227; 0.6293 0.7899 0.4061; 0.8691 0.2901 0.4061; 0.1316 0.7089 0.3687; 0.3665 0.2086 0.3684; 0.5045 0.4740 0.3513; 0.9938 0.9734 0.3511; 0.4993 0.9757 0.3479; 0.0001 0.4756 0.3478; 0.6337 0.7109 0.3308; 0.8639 0.2111 0.3307; 0.1416 0.7930 0.2949; 0.3586 0.2914 0.2946; 0.0058 0.5267 0.2781; 0.4871 0.0179 0.2778; 0.9907 0.0347 0.2741; 0.5043 0.5327 0.2738; 0.8474 0.2855 0.2539; 0.6858 0.7849 0.2515; 0.2344 0.7824 0.2168", "Hf": "0.2506 0.8847 0.6956; 0.2460 0.3843 0.6955; 0.7631 0.6076 0.6811; 0.7364 0.1093 0.6807; 0.2569 0.6154 0.6182; 0.2429 0.1149 0.6180; 0.7562 0.8837 0.6072; 0.7428 0.3840 0.6072; 0.2440 0.3845 0.5428; 0.2552 0.8845 0.5428; 0.7556 0.6149 0.5322; 0.7436 0.1150 0.5322; 0.2555 0.6150 0.4676; 0.2436 0.1149 0.4676; 0.7440 0.3845 0.4570; 0.7552 0.8845 0.4570; 0.2564 0.8840 0.3926; 0.2430 0.3837 0.3926; 0.7562 0.6150 0.3818; 0.7422 0.1154 0.3816; 0.2626 0.6093 0.3191; 0.2360 0.1076 0.3187; 0.7531 0.8843 0.3043; 0.7485 0.3847 0.3042"}}, "notes_on_the_results": {"doubts": ["The bare film that its change counts from is only metastable, 0.07 J/m² over one that has left the phase, in r²SCAN+rVV10.", "Some of its molecules are on no cation, and can turn at little cost, so its levels and the vacuum's step are those of just one of many nearly tied arrangements."]}, "run_times": ["a crystal's r²SCAN+rVV10 relaxation in VASP, with steps from PET-MAD, 2 runs (12 to 24 atoms): 473 to 482 s each on 16 vCPUs (AMD EPYC).", "a search of the faces with the learned potential PET-MAD, 14 runs (72 to 102 atoms): 266 to 2,184 s each on 16 vCPUs (AMD EPYC, Intel Xeon).", "a film's r²SCAN+rVV10 relaxation in VASP, with steps from PET-MAD, 4 runs (72 atoms): 601 to 917 s each on 16 vCPUs (AMD EPYC).", "a film's r²SCAN+rVV10 relaxation in VASP, with steps from PET-MAD, 7 runs (102 atoms): 709 to 2,227 s each on 32 vCPUs (AMD EPYC, Intel Xeon).", "relaxations with the learned potential PET-MAD, 6 runs (72 to 102 atoms): 45 to 154 s each on 8 vCPUs (AMD EPYC, Intel Xeon).", "a film's single points in VASP, in r²SCAN+rVV10, r²SCAN, PBEsol and the LDA, with Bader's charges by critic2 (102 atoms): 1,313 s on 32 vCPUs (Intel Xeon).", "a film's one-shot HSE06 single point in VASP, after one in r²SCAN+rVV10, 2 runs (72 to 102 atoms): 1,188 to 2,345 s each on 32 vCPUs (AMD EPYC).", "a crystal's single points in VASP, in r²SCAN+rVV10, r²SCAN, PBEsol and the LDA, with Bader's charges by critic2 (24 atoms): 332 s on 8 vCPUs (AMD EPYC).", "a crystal's one-shot HSE06 single point in VASP, after one in r²SCAN+rVV10, 2 runs (24 atoms): 238 to 367 s each on 16 vCPUs (AMD EPYC).", "a crystal's single points in VASP, in r²SCAN+rVV10, r²SCAN, PBEsol and the LDA, with Bader's charges by critic2, 2 runs (12 to 24 atoms): 176 to 325 s each on 16 vCPUs (AMD EPYC).", "a crystal's one-shot HSE06 single point in VASP, after one in r²SCAN+rVV10 (12 atoms): 135 s on 8 vCPUs (AMD EPYC).", "a film's single points in VASP, in r²SCAN+rVV10, r²SCAN, PBEsol and the LDA, with Bader's charges by critic2 (72 atoms): 1,761 s on 16 vCPUs (AMD EPYC).", "a molecule's r²SCAN+rVV10 relaxation in VASP, and its single points in the other functionals (3 atoms): 457 s on 16 vCPUs (AMD EPYC)."]}